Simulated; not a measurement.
{"formula": "InCrAsO6", "space_group": "P4_2nm", "property": "Bader charges", "method": {"name": "r²SCAN+U (U = 1 eV on Cr), with Bader's analysis of the density", "program": "our DFT code", "known_error": "In our tests on over 100 crystals, our DFT code's and VASP's mean charges of an element differed by 0.01 e in the median, and by about 0.3 e at most, in perchlorates, where our DFT code's match a calculation with all the electrons."}, "notes": ["A Bader charge is not an oxidation state: in a salt it's usually smaller, and in an alloy it also counts how the atoms share the space.", "Our own script averages the atoms' charges, and gives any maximum of the density on a bond between two like atoms of a non-metal or metalloid to those atoms.", "The remaining notes are on the crystal's structure and ground state.", "r²SCAN+U can choose the wrong magnetic order, or give one to a crystal that really has none."], "values": {"mean_charges_e": {"In": 2.05, "Cr": 2.1, "As": 2.89, "O": -1.17}, "mean_basin_volumes_Å3": {"In": 10.8, "Cr": 7.1, "As": 6.0, "O": 11.6}}, "structure": {"cell": {"a": 4.548, "c": 9.026}, "sites": [["In", "2a", 0, 0, 0], ["Cr", "2a", 0, 0, 0.3306], ["As", "2a", 0, 0, 0.6638], ["O", "4c", 0.1767, 0.1767, 0.5041], ["O", "4c", 0.2036, 0.2036, 0.8133], ["O", "4c", 0.2166, 0.2166, 0.1777]], "relaxed_in": "r²SCAN+U (U = 1 eV on Cr)", "starting_structure": "a calculated one from the Alexandria database"}, "ground_state": {"method": "r²SCAN+U", "program": "our DFT code", "energy_above_hull_meV_per_atom": 127, "magnetic_order": "ferromagnetic"}, "notes_on_the_results": {"notes": ["The remaining notes are on the crystal's structure and ground state.", "In our tests on oxides of tetravalent or pentavalent Cr, so narrow a gap in r²SCAN with a U was typically a quarter of HSE06's. So it may be several times too narrow, though the only one that we could set against measurement was too wide."]}, "run_times": {"this_property": ["Our DFT code, r²SCAN+U single point with Bader charges (18 atoms, 256 k-points, spin-polarised): 31 s on 16 vCPUs (AMD EPYC)."]}}